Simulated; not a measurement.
{"formula": "AgH2Cl4", "space_group": "P-1", "property": "magnetic ground state among collinear orders", "method": {"name": "r²SCAN+rVV10", "program": "dft", "known_error": "On insulators without a U in our tests, it told rightly whether a magnet has a net moment or is an antiferromagnet in 124 of 135, missed measured ordered moments by 0.4 μB on average, and gave an order to 9 of 22 that really have none. Its competing phases and elements may have used any of our builds. Put on one zero, their energies agreed within 0.13 meV per atom in nine of ten, but about one magnetic run in fifty ended in another state."}, "notes": ["The moments are spins alone, and a site's is that within a sphere whose radius is about 0.4 of its atom's shortest bond.", "A label such as Cl2 counts that element's sites, in the structure's order.", "Without a U, the gap in r²SCAN+rVV10 of a compound with moments on an open d shell can be several times too narrow."], "caution": "Some of these results are doubtful; see the notes after them.", "values": {"magnetic_order": "antiferromagnetic", "kind_of_order_is_decided_in_this_method": true, "net_moment_μB_per_formula_unit": 0.0, "site_moments_μB": {"Ag": [0.37, -0.37], "Cl2": [0.23, -0.23, 0.0]}, "list_of_orders": [{"order": "the ground state's order (spins opposed in half of the Ag–Ag pairs at 3.61 Å, half at 6.50 Å, half at 6.80 Å, none at 7.17 Å and all at 7.21 Å)", "energy_meV_per_magnetic_atom": -5.2}, {"order": "spins opposed in half of the Ag–Ag pairs at 3.61 Å, all at 6.50 Å, none at 6.80 Å, half at 7.17 Å and all at 7.21 Å", "energy_meV_per_magnetic_atom": -5.1}, {"order": "spins opposed in half of the Ag–Ag pairs at 3.61 Å, none at 6.50 Å, all at 6.80 Å, half at 7.17 Å and all at 7.21 Å", "energy_meV_per_magnetic_atom": -5.1}, {"order": "spins opposed in half of the Ag–Ag pairs at 3.61 Å, half at 6.50 Å, half at 6.80 Å, all at 7.17 Å and all at 7.21 Å", "energy_meV_per_magnetic_atom": -5.0}, {"order": "parallel spins", "energy_meV_per_magnetic_atom": 0}, {"order": "spins opposed in all of the Ag–Ag pairs at 3.61 Å, all at 6.50 Å, none at 6.80 Å, none at 7.17 Å and none at 7.21 Å", "energy_meV_per_magnetic_atom": 25}]}, "structure": {"cell": {"a": 3.589, "b": 6.558, "c": 6.843, "alpha": 65.07, "beta": 86.28, "gamma": 85.17}, "sites": [["Ag", "1a", 0, 0, 0], ["H", "2i", 0.2243, 0.5707, 0.7721], ["Cl", "2i", -0.0331, 0.7333, 0.7276], ["Cl", "2i", 0.5068, 0.7687, 0.235]], "relaxed_in": "r²SCAN+rVV10", "starting_structure": "a calculated one from the Alexandria database"}, "ground_state": {"method": "r²SCAN+rVV10", "program": "dft", "energy_above_hull_meV_per_atom": 21}, "notes_on_the_results": {"notes": ["By their coarse meshes of k-points, the list's energies can be several meV off.", "Spins are opposed in half of the Ag–Ag pairs at 3.59 Å. The spins form (1 1 −1) layers 2.6 Å apart, two up and two down.", "This is the lowest state found from 18 collinear starts. The list's distances and energies, per Ag, are from rougher runs with fewer k-points, on the structure relaxed from parallel spins. With the two compared states relaxed and with the full k-points, this state lies 8.0 meV per Ag below parallel spins. The list leaves out further states, from −3.7 up.", "By our own fit to the orders' energies, the couplings compete. So a non-collinear order, which this search leaves out, is likely to be lower.", "In its magnetic order, a distortion shifts atoms by up to 0.03 Å, which is averaged out in the structure that is given."]}}